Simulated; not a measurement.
{"formula": "MgAgZnGa2", "space_group": "Cmcm", "property": "orbital make-up of the electronic states", "method": {"name": "r²SCAN, with Löwdin's projections of the states", "program": "our DFT code", "known_error": "In our tests on 61 crystals, our DFT code and VASP agreed within 0.05 eV on a centre and 1 point on a share nine times in ten, but another choice of orbitals often changes a share by 10 to 60% of itself, and typically moves a centre by 0.1 eV, or by 0.3 for an early metal's d and 0.7 for a metal's p."}, "notes": ["Our DFT code projects the states on free atoms' orbitals, made orthogonal by Löwdin's method, and our own script averages over energy, so counts and shares are approximate.", "A shell's centre is the mean energy of the middle 80% of its filled states, over all its element's atoms, and its marks are the means around their 10% and 90% points. Its count includes its share of the bonds, so a formally empty shell has one too.", "In our tests against measurement (in arXiv:1505.05245 and arXiv:2007.11150), r²SCAN put the d states of Zn and Cd 1.6 to 3.2 eV too high.", "Energies are from the Fermi level, and states are counted down to −12 eV, or −17 for Zn 3d, Ga 4s and Ga 4p. A shell may have gaps between its marks, so its centre is a mean and needn't be a level. Weight in a distant band can pull a mark far out, and the centre too.", "Densities of states are of both spins, and are converged to about 5%, except beside narrow peaks and in dips. Those at the Fermi level are averaged over about 0.1 eV, so beside a steep edge they take in its tail.", "The rest of the states lies in shells that aren't named, such as most elements' outer s, or in no orbital, as between the atoms. Most metals' empty p shells aren't projected on, so their neighbours' counts and shares take in part of that weight."], "structure": {"cell": {"a": 3.976, "b": 9.285, "c": 9.458}, "sites": [["Mg", "4c", 0, 0.4246, 0.25], ["Ag", "4a", 0, 0, 0], ["Zn", "4c", 0, 0.1321, 0.25], ["Ga", "8f", 0, 0.281, 0.5945]], "relaxed_in": "r²SCAN", "starting_structure": "a calculated one from the Alexandria database"}, "values": {"filled_shells": {"Ag 4d": {"electrons_per_atom": 9.8, "centre_eV": -5.38, "lower_mark_eV": -6.2, "upper_mark_eV": -4.3}, "Zn 3d": {"electrons_per_atom": 9.9, "centre_eV": -7.96, "lower_mark_eV": -8.2, "upper_mark_eV": -7.6}, "Ga 4s": {"electrons_per_atom": 1.4, "centre_eV": -6.23, "lower_mark_eV": -9.8, "upper_mark_eV": -1.4}, "Ga 4p": {"electrons_per_atom": 2.7, "centre_eV": -3.74, "lower_mark_eV": -8.1, "upper_mark_eV": -0.7}}, "states_at_the_fermi_level_per_eV_per_atom": 0.27, "mean_states_per_eV_per_atom_in_ranges_from_the_fermi_level": {"−1.5 to 0 eV": 0.33, "−0.3 to 0 eV": 0.26, "0 to 0.3 eV": 0.29, "0 to 1.5 eV": 0.29}, "shares_at_the_fermi_level_percent": {"Ga 4p": 50, "Ga 4s": 13, "Ag 4d": 4, "Zn 3d": 1, "the rest": 32}, "states_at_the_fermi_level_per_eV_per_atom_of_its_element": {"Ag 4d": 0.055, "Zn 3d": 0.009, "Ga 4s": 0.089, "Ga 4p": 0.33}}, "ground_state": {"method": "r²SCAN", "program": "our DFT code", "energy_above_hull_meV_per_atom": 99, "magnetic_order": "none"}, "notes_on_the_results": {"notes": ["Within 1.5 eV of the Fermi level the density of states, per eV and atom and averaged over about 0.1 eV, is highest (0.37) at −1.05 eV. Within 1.5 eV of the Fermi level it is lowest (0.25) at −0.10 eV."]}, "run_times": {"this_property": ["Our DFT code, r²SCAN single point with density of states (10 atoms, 400 k-points, 2,268-point k-mesh for the density of states): 31 s on 16 vCPUs (AMD EPYC)."]}}